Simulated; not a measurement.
{"formula": "Ba2MgGa2P4", "space_group": "C2/m", "property": "point defect", "of": {"defect": "Fe on Mg's site"}, "method": {"name": "HSE06 supercell at one k-point, with the atoms held where r²SCAN left them after a search in PBEsol, and corrected for its size", "program": "VASP 6.6.1, with our DFT code for the band gap and the permittivities, and pydefect 0.10.1 for the correction", "known_error": "Twelve levels of V to Ni in five semiconductors, none an oxide or halide, lay 0.2 eV too near the valence band on average and up to 0.75."}, "notes": ["Charges from +4 to −2 were calculated, in a supercell of 54 atoms whose images lie 10.6 Å apart. There, at one mean-value k-point, away from Γ, VASP relaxed 39 defect structures with PBEsol, and then, with r²SCAN, the best at each charge that the defect held. A relaxation stops, often at its first step in the second functional, once it is predicted to gain under 4 meV more in the first or 8 meV in the second, and that gain is counted. One that runs out of steps may have up to 50 meV left. The size correction (after Kumagai and Oba) uses a static permittivity of 18 to 36 by axis.", "An electron that might trap itself beside it wasn't sought. Only the nearest neighbours are listed, so longer bonds may be left out."], "caution": "Some of these results are doubtful; see the notes after them.", "structure": {"cell": {"a": 15.57, "b": 3.944, "c": 7.37, "beta": 108.85}, "sites": [["Ba", "4i", 0.1223, 0, 0.5443], ["Mg", "2a", 0, 0, 0], ["Ga", "4i", 0.3335, 0, 0.0152], ["P", "4i", 0.214, 0, 0.1839], ["P", "4i", 0.4794, 0, 0.2307]], "relaxed_in": "r²SCAN", "starting_structure": "a calculated one from the Alexandria database"}, "values": {"host_band_gap_eV": 0.91, "stable_charges": null, "transition_levels": [{"charges": "+3/+2", "above_valence_band_eV": 0.04, "below_conduction_band_eV": 0.87}, {"charges": "+2/0", "above_valence_band_eV": null, "below_conduction_band_eV": null}]}, "ground_state": {"method": "r²SCAN", "program": "our DFT code", "energy_above_hull_meV_per_atom": 72, "magnetic_order": "none"}, "notes_on_the_results": {"notes": ["VASP then ran HSE06 on six of the defect's structures and on the perfect cell, with the atoms held. Those are the states that were stable in r²SCAN or might become so, with any other spin that lay lowest in PBEsol but that neither of the two could hold, and the hybrid hasn't tested any other charge. The valence-band top is the perfect cell's highest level, moved by r²SCAN's step from its k-point to the true top, and the gap of 0.9 eV is HSE06's by our DFT code.", "As the Fermi level rises through the gap, the defect's charge seems to go from +3 to +2, then 0. (+3/+2) lies 0.04 eV above the valence-band top and 0.87 eV below the conduction-band bottom. (+2/0) isn't settled: at a charge of +1, a further electron may well be held like the one before it, but this method can't show by how much. Whatever that state's energy, the charges +2 and 0 cross 0.47 eV above the valence-band top and 0.44 eV below the conduction-band bottom. The charge of 0 may not be stable at all, since the state at a charge of +1 may lie lower. No negative state was found to be stable in the gap.", "Counting from the valence-band top, the study from r²SCAN's energies, in the same gap, has (+3/+2) at 0.29 eV; (+2/0) at 0.53 eV.", "At a charge of 0, with four unpaired electrons and 95% of the atoms' spin on one Fe, it has 5 P at 2.56 to 2.71 Å and 2 Ga at 3.04 Å, where Mg had 6 P at 2.69 to 3.17 Å (of which 1 P is now 3.62 Å away), and lies 0.4 Å off the site. At a charge of +2, with four unpaired electrons and 94% of the atoms' spin on one Fe, it has 5 P at 2.40 to 2.64 Å and 1 Ga at 2.69 Å, where Mg had 6 P at 2.69 to 3.17 Å (of which 1 P is now 3.80 Å away), and lies 0.7 Å off the site, and 2 P atoms have moved 0.7 Å towards the defect's site, and two P have formed a bond of 2.29 Å. At a charge of +3, with three unpaired electrons and 92% of the atoms' spin on one Fe, it has 5 P at 2.32 to 2.71 Å and 1 Ga at 2.82 Å, where Mg had 6 P at 2.69 to 3.17 Å (of which 1 P is now 3.69 Å away), and lies 0.6 Å off the site, and 2 P atoms have moved 0.7 to 0.8 Å towards the defect's site, and two P have formed a bond of 2.22 Å.", "In HSE06 some of the charge is in a band at a charge of −2, so that state is left out.", "Where Fe has a partly filled d or f shell, its levels are less sure, since its structures and spins come from semilocal functionals, and a hybrid too can misplace such a shell. That near the valence-band top, and at so high a charge, (+3/+2) may not lie in the gap at all, given the error of the correction for the cell's size.", "These further numbers aren't settled. By HSE06's own states, at +4, +3, +2, +1, 0 and −2, (+2/+1) lies 0.12 eV inside the conduction band.", "The remaining notes are on the crystal's structure and ground state.", "At its size, the gap in r²SCAN is typically 20 to 40% too narrow, by our tests, and can be under half the real one."]}, "run_times": {"this_property": ["Our DFT code, r²SCAN single point (9 atoms, 48 k-points): 11 s on 4 vCPUs (AMD EPYC).", "Our DFT code, HSE06 single point with band energies (9 atoms, 80 k-points, bands at 5 k-points): 2.4 min on 16 vCPUs (AMD EPYC).", "Our DFT code, r²SCAN single point with band energies (9 atoms, 96 k-points, bands at 4 k-points): 13 s on 4 vCPUs (AMD EPYC).", "Our DFT code, r²SCAN DFPT Γ-point phonons, permittivity and Born charges with their ground state (9 atoms, 135 k-points, 450-point k-mesh for the density and further k-points of its own for the field's response): 72 s on 16 vCPUs (AMD EPYC).", "pydefect, finite-size charge corrections, 51 runs: 2 to 3 s each on 4 vCPUs (AMD EPYC), summing to 1.9 min.", "Its runs, timed or not, include those on the perfect crystal, and the semilocal search for the defect's structures."]}}